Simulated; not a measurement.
{"formula": "Ti5Se4", "space_group": "I4/m", "property": "electric field gradients and quadrupole couplings", "method": {"name": "r²SCAN", "program": "dft", "known_error": "In our tests on 74 crystals, none a known magnet or with a U, 83 quadrupole couplings lay typically 10% from the measured ones, but small ones can be far off, and in four salts with nearly degenerate d orbitals Fe's Mössbauer splittings were mostly 1.6 to 3 times too large."}, "notes": ["The gradients are for atoms at rest. Vzz is the tensor's principal value of largest size. A coupling is the size of eQVzz/h, for the isotope's tabulated quadrupole moment Q (Stone, IAEA, INDC(NDS)-0833, 2021). A site's number counts its element's sites in the structure's order."], "caution": "Some of these results are doubtful; see the notes after them.", "structure": {"cell": {"a": 9.728, "c": 3.509}, "sites": [["Ti", "2a", 0, 0, 0], ["Ti", "8h", 0.3064, 0.3759, 0], ["Se", "8h", 0.0605, 0.2703, 0]], "relaxed_in": "r²SCAN", "starting_structure": "a calculated one from the Materials Project"}, "values": {"sites": {"Ti1": {"Vzz_1e21_V_per_m2": -4.85, "asymmetry": 0.1, "Vzz_axis": "along c", "isotope": "49Ti", "quadrupole_coupling_size_MHz": 29.0, "highest_NQR_line_MHz": 6.2}, "Ti2": {"Vzz_1e21_V_per_m2": -3.4, "asymmetry": 0.27, "Vzz_axis": "at right angles to c (towards a neighbouring Se)", "isotope": "49Ti", "quadrupole_coupling_size_MHz": 20.3, "highest_NQR_line_MHz": 4.32}, "Se": {"Vzz_1e21_V_per_m2": 3.33, "asymmetry": 0.28}}}, "ground_state": {"method": "r²SCAN", "program": "dft", "energy_above_hull_meV_per_atom": 0, "magnetic_order": "antiferromagnetic", "kind_of_order_is_decided_in_this_method": false}, "notes_on_the_results": {"notes": ["At Se, a coarser mesh of k-points may change the gradient by up to a quarter, or by 0.04 × 10²¹ V/m² where it is small.", "The gradients are those of the magnetic state, whose order, uneven filling of the orbitals or slight distortion can give a site a gradient or an asymmetry that the structure's symmetry forbids. Where it makes a site's atoms differ, the largest is given. Vzz runs from −3.40 to −2.28 at Ti2 and from +3.00 to +3.33 at Se. An NQR line leaves out the hyperfine field of that order, which would split it.", "The remaining notes are on the crystal's structure and ground state.", "The magnetic order is undecided, since the lowest states are too close to rank with confidence. Only some starts reach its moments, and DFT often gives such a metal moments that the real one lacks, so this one's may not be real.", "In its magnetic order, a distortion strains the crystal by up to 1.3% and shifts atoms by up to 0.05 Å, which is averaged out in the structure that is given."]}, "run_times": {"this_property": ["r²SCAN single point with electric field gradients, 2 runs (18 atoms, spin-polarised): 2.0 min (320 k-points) and 4.1 min (630 k-points) on 16 vCPUs (Intel Xeon)."]}}